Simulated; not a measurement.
{"formula": "Ta2Si2O8(SO4)", "space_group": "Cc", "property": "refractive index and optical absorption", "method": {"name": "r²SCAN by independent particles, moved to HSE06's gap, without excitons, local fields, phonons or spin–orbit coupling", "program": "dft", "known_error": "In our tests on 54 crystals with direct gaps over 1.2 eV, it missed the refractive index measured below the gap by 3% on average, while Abbe numbers were about a quarter too high, and absorption near the edge was often only half the measured."}, "notes": ["The onsets share the error of HSE06's gap. In our tests on 35 oxides of early transition metals to which it gave over 4 eV, HSE06's gap was always wider than the measured one, mostly an edge of absorption, by 1.0 eV on average.", "Coordinates of k are in the reciprocal axes of the conventional cell.", "The remaining notes are on the crystal's structure and ground state.", "In a wide-gap oxide of Ti, V, Nb, Ta, Mo or W, the gap in r²SCAN is typically 0 to 15% below the measured edge of absorption, by our tests.", "With spin–orbit coupling a gap in r²SCAN is usually too narrow, so it needn't be nearer the real one than the gap without."], "caution": "Some of these results are doubtful; see the notes after them.", "values": {"refractive_index_at_long_wavelengths": 1.71, "electronic_permittivity": 2.91, "refractive_index_at_589_nm": 1.73, "refractive_index_at_589_nm_by_polarisation": {"nearly perpendicular to the bc plane": 1.71, "along b": 1.74, "at 8° from c": 1.75}, "birefringence_at_long_wavelengths": 0.034, "birefringence_at_589_nm": 0.038, "abbe_number": 39, "onset_of_direct_absorption_at_1_per_μm_eV": 5.68, "onset_above_band_gap_eV": 0.1, "onset_of_direct_absorption_at_10_per_μm_eV": 6.09, "direct_absorption_at_589_nm_per_μm": 0, "efficiency_of_an_ideal_solar_cell_0.5_μm_thick_by_direct_absorption_percent": 0.0}, "structure": {"cell": {"a": 15.295, "b": 8.789, "c": 9.108, "beta": 125.2}, "sites": [["Ta", "4a", 0, 0.2338, 0], ["Ta", "4a", 0.2235, 0.2521, 0.661], ["Si", "4a", 0.1112, 0.0331, 0.8299], ["Si", "4a", 0.2488, 0.3907, 0.3332], ["S", "4a", 0.4671, 0.1056, 0.8317], ["O", "4a", 0.0338, 0.1404, 0.8558], ["O", "4a", 0.0303, 0.0684, 0.1513], ["O", "4a", 0.0641, 0.3307, 0.4928], ["O", "4a", 0.137, 0.326, 0.1612], ["O", "4a", 0.1807, 0.0779, 0.4996], ["O", "4a", 0.183, 0.139, 0.795], ["O", "4a", 0.2527, 0.3625, 0.5123], ["O", "4a", 0.2539, 0.4286, 0.8042], ["O", "4a", 0.3489, 0.3037, 0.3547], ["O", "4a", 0.3766, 0.1807, 0.8228], ["O", "4a", 0.4591, 0.0581, 0.3514], ["O", "4a", 0.4605, 0.1338, 0.6683]], "relaxed_in": "r²SCAN", "starting_structure": "a calculated one from the Materials Project"}, "ground_state": {"method": "r²SCAN", "program": "dft", "energy_above_hull_meV_per_atom": 0, "magnetic_order": "none"}, "notes_on_the_results": {"notes": ["Every transition is moved up by 1.17 eV, which makes the least direct gap 5.64 eV, as in HSE06. The band gap in HSE06 is 5.58 eV, and without phonons nothing is absorbed between the two.", "The transition across r²SCAN's least direct gap, at a point near k = (0.19, 0, −0.09), is weak: its Kane energy 2|p|²/m is 0.05 eV, as a mean over polarisations. The first transition at that point whose mean Kane energy is 1 eV or more lies 1.09 eV higher.", "Some polarisation reaches 1 per μm at 5.64 eV, and at 6.01 eV all of them do, a spread of 0.37 eV. The first polarisation lies at 3° from c and the last perpendicular to the bc plane, 90° apart.", "Up to 13 eV, the mean ε₂, smoothed, has a peak of 4.4 at 7.3 eV.", "Spin–orbit coupling, which is left out, narrows the least direct gap by 0.11 eV, and may move the onsets by as much."]}, "run_times": {"this_property": ["HSE06 single point with band energies (34 atoms, 16 k-points, bands at 6 k-points): 73 s on 16 vCPUs (AMD EPYC).", "r²SCAN single point with independent-particle optics, 2 runs (34 atoms, 45 k-points): 38 s (1 k-point for the optics, 80 empty bands) and 10 min (125 empty bands) on 16 vCPUs (AMD EPYC).", "Together these used 3.2 vCPU-hours."]}}